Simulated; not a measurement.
{"formula": "Ag5Br7", "space_group": "P-1", "property": "relaxed structure and formation energy", "method": {"name": "r²SCAN+rVV10", "program": "dft"}, "notes": ["The hull is built from a list of measured and predicted phases of these elements, in the same method. Most of those were relaxed by a learned potential and then loosely by DFT, which in a few left the potential's cell as it was.", "In our tests the cohesive energies of 22 transition metals missed by 0.4 eV per atom on average, and a compound carries its elements' errors in proportion.", "The states at the Fermi level are averaged over about 0.1 eV.", "A label such as Ag1 counts that element's sites, in the structure's order.", "The formation energy is relative to fcc Ag and solid Br₂."], "caution": "Some of these results are doubtful; see the notes after them.", "structure": {"cell": {"a": 3.827, "b": 6.641, "c": 12.74, "alpha": 75.39, "beta": 81.85, "gamma": 75.12}, "sites": [["Ag", "1a", 0, 0, 0], ["Ag", "2i", 0.1983, 0.4, 0.1646], ["Ag", "2i", 0.3637, 0.2229, 0.5814], ["Br", "1b", 0, 0, 0.5], ["Br", "2i", 0.1965, 0.8982, 0.7893], ["Br", "2i", 0.2706, 0.5388, 0.3594], ["Br", "2i", 0.3744, 0.3047, 0.9278]], "relaxed_in": "r²SCAN+rVV10", "before_relaxation": {"source": "a calculated one from the Alexandria database", "space_group": "P-1", "cell": {"a": 3.944, "b": 7.05, "c": 13.193, "alpha": 85.71, "beta": 88.53, "gamma": 75.08}, "sites": [["Ag", "1a", 0, 0, 0], ["Ag", "2i", 0.2898, 0.4493, 0.1474], ["Ag", "2i", 0.3708, 0.2587, 0.5537], ["Br", "1b", 0, 0, 0.5], ["Br", "2i", 0.0949, 0.8247, 0.8272], ["Br", "2i", 0.2351, 0.5341, 0.3647], ["Br", "2i", 0.3215, 0.2855, 0.9109]]}}, "values": {"formation_energy_eV_per_atom": -0.37, "energy_above_hull_meV_per_atom": 16, "cohesive_energy_eV_per_atom": 2.55, "band_gap_eV": 0.0, "states_at_fermi_level_per_eV_per_atom": 0.57, "unenhanced_sommerfeld_coefficient_mJ_per_K2_per_mol_of_atoms": 1.33, "density_g_per_cm3": 6.04, "volume_Å3_per_atom": 25.15, "magnetic_order": "none", "dimensions_of_bonding": 3, "is_polar": false, "nearest_neighbours_Å": {"Ag–Br": 2.66}, "neighbours": {"Ag1": "6 Br (2 at 2.68, 2 at 2.81 and 2 at 2.88 Å) [AgBr₆ octahedron, angles 87 to 93°]", "Ag2": "6 Br at 2.66 to 3.18 Å [AgBr₆ octahedron, uneven bonds, angles 81 to 112°]", "Ag3": "6 Br (4 at 2.66 to 2.73 and 2 at 3.07 Å) [AgBr₆ octahedron, uneven bonds, angles 80 to 106°]", "Br1": "4 Ag (2 at 2.72 and 2 at 2.73 Å)", "Br2 and Br3": "4 Ag at 2.66 to 3.07 Å", "Br4": "5 Ag (4 at 2.68 to 2.81 and 1 at 3.18 Å)"}, "shortest_distances_of_other_pairs_Å": {"Ag–Ag": 3.83}, "lowest_mixture_of_other_formulas": [{"formula": "Ag3Br4", "space_group": "C2/m", "share_of_atoms": 0.972, "formation_energy_eV_per_atom": -0.397, "structure_is_by_analogy": true}, {"formula": "Br2", "share_of_atoms": 0.028}], "energy_above_that_mixture_meV_per_atom": 16}, "notes_on_the_results": {"notes": ["DFT reaches this structure both by itself and after a learned potential has taken the relaxation's first steps. No distortion of lower symmetry was looked for, except any that an order of spins or orbitals brings, so the crystal may be unstable against one.", "The crystal's relaxation moved far from the starting structure.", "Through its 6 Br, Ag1 shares edges with 8 Ag, and corners with 6 Ag (Ag–Br–Ag 124 to 174°). Through its 6 Br, Ag2 shares edges with 7 Ag, and corners with 7 Ag (Ag–Br–Ag 108 to 174°). Through its 6 Br, Ag3 shares edges with 5 Ag, and corners with 8 Ag (Ag–Br–Ag 108 to 180°).", "Another structure of this formula, one from Alexandria in space group P-1 too, lies 3 meV per atom above the crystal, which counts as a tie, and its volume is about 2% larger.", "No lower state came from starting with parallel or opposed spins.", "By the formula's charges, there are holes on its Ag or its anions, which r²SCAN+rVV10 may spread too far. So the real crystal may have moments or a gap, as most other salts with such holes do in our calculations."], "on_the_method": {"known_error": "On compounds with a large volume per atom in our tests, it missed measured formation enthalpies by 0.06 eV per atom and volumes by 1.7% on average. Its competing phases and elements may have used any of our builds. Put on one zero, their energies agreed within 0.13 meV per atom in nine of ten, but about one magnetic run in fifty ended in another state."}}, "run_times": {"relaxation_and_ground_state": ["The learned potential PET-MAD, first guess at the structure, which DFT may not use (12 atoms): 14 s on 4 vCPUs (Intel Xeon).", "r²SCAN+rVV10 single point, 20 runs: from 7 s (12 atoms, 80 k-points, light settings) to 28 s (24 atoms, 40 k-points, spin-polarised, light settings) on 16 vCPUs, summing to 4.8 min.", "r²SCAN+rVV10 relaxation, 6 runs (12 atoms): from 7 s (56 k-points, 2 steps) to 2.3 min (140 k-points, spin-polarised, 11 steps) on 16 vCPUs, summing to 6.4 min.", "r²SCAN+rVV10 single point with band energies (12 atoms, 180 k-points, bands at 432 k-points): 21 s on 16 vCPUs (AMD EPYC).", "Together these used 3.1 vCPU-hours."]}}